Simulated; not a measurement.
{"formula": "Li6VCl8", "space_group": "Fm-3m", "property": "quasiparticle band gap", "method": {"name": "G₀W₀ from r²SCAN, without phonons or spin–orbit coupling, but for the values that name the coupling", "program": "VASP 6.6.1", "known_error": "In our tests on 16 magnetic insulators of 3d metals, G₀W₀ from r²SCAN missed the measured gap, mostly an optical one, by 0.35 eV on average and by 1.1 at worst, and was usually too narrow."}, "notes": ["The d orbitals of V are filled as in the ground state, but neither r²SCAN nor G₀W₀ has a U.", "Whether the gap is direct is judged in the zone of the magnetic cell, which is twice as large as the crystal's primitive cell and folds its bands.", "Excitations within a partly filled d shell can absorb light far below this gap.", "VASP gives the quasiparticle levels, in the ground state's magnetic order, and our own scripts extrapolate them in k-points and basis and interpolate them between k-points.", "The remaining notes are on the crystal's structure and ground state.", "r²SCAN+U can choose the wrong magnetic order, or give one to a crystal that really has none."], "caution": "Some of these results are doubtful; see the notes after them.", "values": {"band_gap_eV": 5.07, "gap_type": "direct, or nearly so", "least_direct_gap_eV": 5.07, "numerical_error_eV": 0.2, "band_gap_with_spin_orbit_eV": 5.07, "band_gap_in_r²SCAN_eV": 2.72, "quasiparticle_weight_at_valence_top": 0.75, "quasiparticle_weight_at_conduction_bottom": 0.75}, "structure": {"cell": {"a": 10.26}, "sites": [["Li", "24d", 0, 0.25, 0.25], ["V", "4a", 0, 0, 0], ["Cl", "8c", 0.25, 0.25, 0.25], ["Cl", "24e", 0.2429, 0, 0]], "relaxed_in": "r²SCAN+U (U = 1 eV on V)", "starting_structure": "a measured one from the Crystallography Open Database"}, "ground_state": {"method": "r²SCAN+U", "program": "our DFT code", "energy_above_hull_meV_per_atom": 0, "band_gap_eV": 3.44, "magnetic_order": "antiferromagnetic"}, "notes_on_the_results": {"notes": ["Other k-points, in another valley or along a flat band, lie so near an edge in energy that whether the gap is direct is too close to tell.", "By their charge within the atoms' spheres, the states at the top are 76% V d, and those at the bottom 70% V d. In these runs r²SCAN's own gap is 2.72 eV. The electrons' permittivity ε∞, in the RPA on r²SCAN's orbitals, is 2.7 on the finest mesh. The quasiparticles' weights Z are 0.75 at the top and 0.75 at the bottom.", "Convergence: meshes of 2 and 8 k-points, with the screening and the empty bands cut off at 100 eV, put the two edge states 5.30 eV apart. Extrapolating the mesh changes that by 0.00 eV, and extrapolating the basis by −0.24 eV. These steps are numerical, and only their sum is G₀W₀'s gap. The basis's effect was found on a coarse mesh, in the chemical cell with parallel spins, with cutoffs of up to 320 eV, and carried to these states by a fit on their orbitals. The gap's numerical error is about ±0.20 eV, mostly from the basis.", "With spin–orbit coupling and the spins along c, the gap is 5.07 eV. The shifts are those of like states in self-consistent r²SCAN+U, at the edges' k-points and others near them in energy. That run has a U of 4 eV, starts from the collinear filling of the d orbitals, and tries no other.", "The remaining notes are on the crystal's structure and ground state.", "The spins lie 7.3 Å or more apart and hardly couple, so they would be paramagnetic at all but the lowest temperatures."]}, "run_times": {"this_property": ["VASP, G₀W₀@r²SCAN quasiparticle energies with ground states in r²SCAN+U and r²SCAN, 2 runs (100 eV screening cutoff, spin-polarised): 3.6 min (15 atoms, 1 k-point, 656 bands) and 25 min (30 atoms, 2 k-points, 1,312 bands) on 16 vCPUs (AMD EPYC).", "VASP, G₀W₀@r²SCAN quasiparticle energies with ground states in r²SCAN+U and r²SCAN, 3 runs (spin-polarised): from 11 min (15 atoms, 1 k-point, 2,624 bands, 260 eV screening cutoff) to 73 min (30 atoms, 2×2×2 k-mesh, 1,312 bands, 100 eV screening cutoff) on 32 vCPUs, summing to 1.7 h.", "VASP, r²SCAN+U band energies with and without spin–orbit coupling, including ground states in r²SCAN+U and r²SCAN (30 atoms, 1 k-point, spin-polarised): 21 min on 16 vCPUs (AMD EPYC).", "Together these used 69 vCPU-hours."]}}